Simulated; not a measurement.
{"formula": "ZnGeAsP", "space_group": "Cc", "property": "surface energy and band edges", "of": {"face": "(0 0 1)", "terminations": ["half a plane of AsP, with ZnGe at 1.37 Å beneath it as cut", "half a plane of AsP, with ZnGe at 1.37 Å beneath it as cut"]}, "method": {"name": "r²SCAN on a slab, with HSE06 for the band edges that are marked so", "program": "dft", "known_error": "In our tests on ten faces, ionisation energies were on average 0.4 eV off in HSE06 and 0.8 in r²SCAN, and up to 1.1 and 1.7 too low (MgO), and seven faces' affinities 0.3 and 0.4 eV off on average, and up to 0.9 and 1.2; the surface energy is untested."}, "notes": ["The band edges are the crystal's own, and leave out the face's states in the gap, which either side may hold.", "The cut leaves half of one plane on each side, and a face that ends in a whole plane can have very different values.", "The slab's two sides end in the same planes, but their atoms may lie differently, so its energy and stress are their means, and any pair of numbers has one for each.", "The slab is bare and stoichiometric. A learned potential (PET-OMat) chose its cut and starting positions, from which r²SCAN relaxed it, with its middle held. A reconstruction may have been missed.", "The remaining notes are on the crystal's structure and ground state.", "The gap in r²SCAN is typically 20 to 30% too narrow, by our tests."], "structure": {"cell": {"a": 7.87, "b": 7.863, "c": 6.72, "beta": 125.5}, "sites": [["Zn", "4a", 0, 0.1345, 0], ["Ge", "4a", 0.0136, 0.3798, 0.5001], ["As", "4a", 0.1341, 0.1245, 0.7501], ["P", "4a", 0.1317, 0.3781, 0.2505]], "relaxed_in": "r²SCAN", "starting_structure": "a calculated one from the Open Quantum Materials Database", "slab": {"atoms": 64, "thickness_A": 21.9, "surface_cell": {"a": 5.56, "b": 11.12, "gamma": 90.0}}}, "values": {"mean_surface_energy_J_per_m2": 0.91, "ionisation_energy_eV": [5.29, 5.29], "electron_affinity_eV": [4.13, 4.13], "ionisation_energy_hse06_eV": [5.51, 5.51], "electron_affinity_hse06_eV": [3.9, 3.91], "empty_surface_states_below_conduction_bottom_eV": 0.52, "mean_tensile_surface_stress_averaged_over_directions_N_per_m": 1.1, "outer_atoms_move_out_from_slab_middle_A": [{"P": 0.05, "As": 0.12}, {"P": 0.05, "As": 0.13}]}, "ground_state": {"method": "r²SCAN", "program": "dft", "energy_above_hull_meV_per_atom": 3, "magnetic_order": "none"}, "notes_on_the_results": {"notes": ["Relaxing forms new As–P bonds of 2.39 Å.", "The cut breaks 3.2 Ge–As (2.43 Å), 3.2 Ge–P (2.34 to 2.35 Å), 3.2 Zn–As (2.45 Å) and 3.2 Zn–P (2.36 Å) bonds per nm², for the two new faces together."]}, "run_times": {"this_property": ["The learned potential PET-OMat, first guess at the structure, which DFT may not use (8 atoms): 10 s on 4 vCPUs (Intel Xeon).", "The learned potential PET-OMat, screening and relaxations of candidate slabs, 3 runs (at most 128 atoms): from 58 s (1 face) to 3.8 min (14 faces) on 16 vCPUs (AMD EPYC), summing to 5.8 min.", "r²SCAN relaxation in a fixed cell, 11 runs (cell with vacuum): from 15 s (24 atoms, 9 k-points, 4 steps) to 3.6 min (40 atoms, 42 k-points, 6 steps) on 16 vCPUs, summing to 11 min.", "r²SCAN single point, 10 runs: from 8 s (8 atoms, 63 k-points) to 34 s (24 atoms, 4 k-points, cell with vacuum) on 4 vCPUs (Intel Xeon), summing to 3.5 min.", "r²SCAN single point, 25 runs: from 9 s (40 atoms, 9 k-points, cell with vacuum) to 13 min (64 atoms, 50 k-points, cell with vacuum) on 16 vCPUs, summing to 40 min.", "r²SCAN single point with band energies, 4 runs (cell with vacuum): from 36 s (40 atoms, 25 k-points, bands at 20 k-points) to 6.9 min (64 atoms, 18 k-points, bands at 22 k-points) on 16 vCPUs, summing to 11 min.", "r²SCAN single point with band energies, 2 runs (8 atoms, bands at 1 k-point): 6 s (45 k-points) and 16 s (100 k-points) on 4 vCPUs (Intel Xeon).", "HSE06 single point with band energies (8 atoms, 100 k-points, bands at 3 k-points): 41 s on 16 vCPUs (AMD EPYC).", "HSE06 single point, 5 runs (cell with vacuum): from 34 s (24 atoms, 4 k-points) to 4.1 min (48 atoms, 6 k-points) on 16 vCPUs, summing to 9.2 min.", "Together these used 21 vCPU-hours.", "These runs were for 6 cuts of its faces together."]}}